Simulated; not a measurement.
{"material": "Sr(111) on Mo₂C(111) (ζ-Fe₂N structure)", "family": "metal films on conducting carbides and nitrides", "design": {"metal": "Sr(111)", "substrate": "Mo2C(111)"}, "interface": "Sr(111) on Mo₂C(111) (ζ-Fe₂N structure)", "metal_structure": "fcc", "model": "A clean film on a clean face, at 0 K. It is strained to a common cell with at least six of its atoms to a layer, and never to a smaller one or a multiple of that, even where the two lattices match, so it usually meets the face at many different sites. The work of adhesion is the work to part them, or twice the metal's surface energy if that is less. The contact angle follows from it by the Young–Dupré equation.", "method": "r²SCAN+rVV10 with PAW at 450 eV, in the DFT code. The learned potential PET-MAD searched for the face's reconstruction and the film's placing, and DFT relaxed the lowest that it found, with the ceramic's lower half held and the film's outer layers rigid. There is no dipole correction. Each material's crystal and surface energy, and an insulator's band edges, were calculated once beforehand, and aren't among this design's timed runs.", "check_against_measurements": {"summary": "The work of adhesion was compared with published wetting, mostly read at second hand (Samsonov 1980, Xiao 1996, Nicholas 1998, Frage 2002, and others). Nearly all is of liquid drops, whose works were divided by 0.78, the median ratio of the liquids' measured tensions to the calculated surface energies. Only six pairs on these crystals were scored, too few for a verdict. Changes between Ag, Cu, Co and Ni on TiN were 0.89 J/m² off, against 1.68 for predicting none. The one change of substrate was 2.7 J/m² off, against a single doubtful angle for Co on ZrN, so the least change is supported only for a change of metal. On TiN and TiC, Ag, Cu, Co and Sn came out 0.5 to 1.2 J/m² too high. Pairs that reacted in the laboratory or were disputed were left out, though some are allowed here, such as Co on TiC. The angle was not scored, and the height is unchecked. Those six are all on the rock salt structure. Two that were found later, Cu on Mo₂C and Ag on Ti₂SnC, were missed by 0.1 and 0.2 J/m². The second was calculated to wet fully, so its value is just twice silver's surface energy. The other structures are unchecked, as are films of Sb, Bi and compounds.", "properties": {"work of adhesion": {"bar": "missed, with an error in a change of 1.30 J/m² where at most 0.45 was allowed, on 4 independent changes where 8 were needed", "least_change_taken_as_resolved": "1.5 J/m²"}}}, "known_limit": "The work to part is the strained film's, while the metal's surface energy is the unstrained one. The contact angle, the cap on the work of adhesion and any interface energy therefore mix the two, and may be biased where the strain changes the film's area by over 5%, as it does in this cell. The size of that bias wasn't calculated.", "warnings": ["To fit the cell, the film is strained by over 7% in one direction, far more than a thick film would hold. The work to part is that strained film's, while the metal's surface energy, which sets the contact angle and caps the work of adhesion, is the unstrained one."], "work_of_adhesion_J_per_m2": 0.86, "work_to_part_J_per_m2": 2.14, "work_to_part_before_sides_relax_J_per_m2": 2.31, "work_to_part_by_PET_MAD_J_per_m2": 1.76, "given_back_as_sides_relax_J_per_m2": {"film": 0.11, "ceramic": 0.06}, "contact_angle_degrees": 0, "metal_surface_energy_J_per_m2": 0.43, "ceramic_surface_energy_mean_of_both_faces_J_per_m2": 3.09, "first_layer_above_highest_ceramic_atom_angstrom": 1.92, "first_layer_to_nearest_ceramic_atom": {"Sr–Mo": {"least_angstrom": 2.96, "mean_angstrom": 3.19, "film_atoms": 10, "film_atoms_near_the_least": 8, "near_means_within_angstrom": 0.35}, "Sr–C": {"least_angstrom": 2.66, "mean_angstrom": 3.17, "film_atoms": 10, "film_atoms_near_the_least": 7, "near_means_within_angstrom": 0.35}}, "in_the_top_angstrom_of_a_cell_of_the_bare_face": "3 Mo and 2 C", "area_angstrom2": 146.9, "film_principal_strains": [-0.0066, -0.0716], "angle_as_laid_between_film_shortest_in_plane_bond_and_face_shortest_repeat_degrees": 0.0, "k_mesh": [3, 2, 1], "crystals": ["Mo₂C is indexed in Pbcn, with a = 4.718 Å, b = 6.040 Å, c = 5.197 Å, as DFT relaxed it. It started from the Materials Project's entry mp-1552, which PET-MAD relaxed first."], "structure_relaxed_by_PET_MAD": {"cell_angstrom": [[3.848, 6.978, 0.0], [-17.211, 6.978, 0.0], [0.0, 0.0, 32.168]], "elements": ["Mo", "Mo", "Mo", "Mo", "Mo", "Mo", "Mo", "Mo", "Mo", "C", "C", "C", "C", "C", "C", "Mo", "Mo", "Mo", "Mo", "Mo", "Mo", "C", "C", "C", "C", "C", "C", "Mo", "Mo", "Mo", "Mo", "Mo", "Mo", "Mo", "Mo", "Mo", "Mo", "Mo", "Mo", "Mo", "Mo", "Mo", "Mo", "Mo", "Mo", "C", "C", "C", "C", "C", "C", "Mo", "Mo", "Mo", "Mo", "Mo", "Mo", "C", "C", "C", "C", "C", "C", "Mo", "Mo", "Mo", "Mo", "Mo", "Mo", "Mo", "Mo", "Mo", "Mo", "Mo", "Mo", "Mo", "Mo", "Mo", "Mo", "Mo", "Mo", "C", "C", "C", "C", "C", "C", "Mo", "Mo", "Mo", "Mo", "Mo", "Mo", "C", "C", "C", "C", "C", "C", "Mo", "Mo", "Mo", "Mo", "Mo", "Mo", "Mo", "Mo", "Mo", "Sr", "Sr", "Sr", "Sr", "Sr", "Sr", "Sr", "Sr", "Sr", "Sr", "Sr", "Sr", "Sr", "Sr", "Sr", "Sr", "Sr", "Sr", "Sr", "Sr", "Sr", "Sr", "Sr", "Sr", "Sr", "Sr", "Sr", "Sr", "Sr", "Sr", "Sr", "Sr", "Sr", "Sr", "Sr", "Sr", "Sr", "Sr", "Sr", "Sr"], "positions_angstrom": [[-7.443, 7.814, 5.5], [-14.463, 7.814, 5.5], [-0.423, 7.814, 5.5], [-4.638, 7.441, 6.064], [-11.657, 7.441, 6.064], [2.382, 7.441, 6.064], [-12.604, 12.465, 6.278], [-2.413, 5.487, 6.278], [-9.433, 5.487, 6.278], [-6.003, 9.079, 6.064], [-13.023, 9.079, 6.064], [-2.832, 2.102, 6.064], [-11.465, 5.328, 6.086], [2.575, 5.328, 6.086], [-4.445, 5.328, 6.086], [-9.642, 12.239, 6.608], [0.549, 5.262, 6.608], [-6.471, 5.262, 6.608], [-7.503, 10.36, 6.91], [-14.523, 10.36, 6.91], [-4.332, 3.382, 6.91], [-9.584, 10.195, 6.891], [0.608, 3.217, 6.891], [-6.412, 3.217, 6.891], [-14.968, 6.743, 7.039], [-0.928, 6.743, 7.039], [-7.948, 6.743, 7.039], [-4.608, 10.121, 7.264], [-11.628, 10.121, 7.264], [-1.436, 3.144, 7.264], [-9.464, 8.181, 7.472], [-16.483, 8.181, 7.472], [-2.444, 8.181, 7.472], [-6.464, 7.887, 8.03], [-13.484, 7.887, 8.03], [0.555, 7.887, 8.03], [-11.351, 6.031, 8.271], [2.688, 6.031, 8.271], [-4.332, 6.031, 8.271], [-11.624, 12.717, 8.809], [-1.433, 5.739, 8.809], [-8.453, 5.739, 8.809], [-9.413, 10.786, 9.06], [0.778, 3.809, 9.06], [-6.242, 3.809, 9.06], [-9.906, 7.17, 9.286], [-16.926, 7.17, 9.286], [-2.886, 7.17, 9.286], [-11.492, 10.659, 9.286], [-1.3, 3.682, 9.286], [-8.32, 3.682, 9.286], [-6.55, 10.526, 9.51], [-13.57, 10.526, 9.51], [-3.379, 3.549, 9.51], [-4.305, 8.635, 9.883], [-11.319, 8.636, 9.862], [-1.14, 1.657, 9.878], [-6.387, 8.494, 10.076], [-13.413, 8.487, 10.049], [-3.222, 1.514, 10.082], [-11.828, 4.972, 10.088], [2.212, 4.981, 10.074], [-4.813, 4.976, 10.074], [-8.466, 8.366, 10.276], [-15.491, 8.362, 10.289], [-1.45, 8.352, 10.308], [-13.261, 6.426, 10.526], [0.772, 6.427, 10.536], [-6.248, 6.43, 10.536], [-10.393, 6.165, 11.079], [-13.588, 13.161, 11.073], [-3.386, 6.157, 11.062], [-11.36, 11.247, 11.301], [-1.178, 4.263, 11.304], [-8.227, 4.275, 11.31], [-8.394, 10.948, 11.922], [1.809, 3.95, 11.885], [-5.238, 3.931, 11.876], [-6.25, 8.976, 12.107], [-13.235, 8.983, 12.064], [-3.063, 1.962, 12.134], [-9.892, 12.407, 12.314], [0.317, 5.415, 12.31], [-6.73, 5.408, 12.295], [-8.296, 8.92, 12.413], [-15.294, 8.91, 12.405], [-1.295, 8.885, 12.406], [-10.368, 8.782, 12.422], [-0.151, 1.789, 12.538], [-3.39, 8.737, 12.527], [-15.245, 6.874, 12.753], [-1.224, 6.837, 12.774], [-8.224, 6.89, 12.784], [-10.259, 6.868, 13.316], [3.804, 6.835, 13.36], [-3.239, 6.783, 13.312], [-4.904, 10.107, 13.174], [-11.886, 10.068, 13.244], [-1.694, 3.098, 13.192], [-12.307, 6.679, 13.146], [1.762, 6.623, 13.216], [-5.282, 6.596, 13.186], [-10.064, 4.762, 13.406], [-13.239, 11.702, 13.293], [-3.04, 4.666, 13.328], [-10.47, 11.345, 13.89], [-0.26, 4.358, 13.864], [-7.294, 4.321, 13.862], [-27.802, 23.284, 15.092], [-21.083, 19.722, 16.332], [-23.542, 22.604, 15.596], [-29.58, 19.935, 16.072], [-14.762, 16.152, 15.773], [-16.668, 19.97, 16.102], [-22.971, 16.096, 15.51], [-25.483, 19.331, 16.169], [-16.419, 12.773, 16.383], [-18.494, 16.384, 15.118], [-27.44, 19.925, 19.795], [-20.864, 16.486, 19.389], [-23.251, 19.978, 19.765], [-25.553, 23.423, 19.345], [-14.381, 13.035, 19.826], [-16.726, 16.468, 19.495], [-18.949, 20.017, 19.774], [-25.132, 16.428, 19.486], [-12.475, 16.478, 19.432], [-18.621, 12.958, 19.827], [-27.15, 17.413, 23.166], [-20.651, 13.924, 23.166], [-22.939, 17.413, 23.166], [-25.226, 20.902, 23.166], [-14.151, 10.436, 23.166], [-16.439, 13.924, 23.166], [-18.727, 17.413, 23.166], [-21.015, 20.902, 23.166], [-12.227, 13.924, 23.166], [-14.515, 17.413, 23.166], [-27.393, 22.065, 26.668], [-20.893, 18.576, 26.668], [-23.181, 22.065, 26.668], [-29.317, 18.576, 26.668], [-14.394, 15.087, 26.668], [-16.682, 18.576, 26.668], [-22.817, 15.087, 26.668], [-25.105, 18.576, 26.668], [-16.318, 11.599, 26.668], [-18.606, 15.087, 26.668]]}, "structure_relaxed_by_DFT": {"cell_angstrom": [[3.848, 6.978, 0.0], [-17.211, 6.978, 0.0], [0.0, 0.0, 32.168]], "elements": ["Mo", "Mo", "Mo", "Mo", "Mo", "Mo", "Mo", "Mo", "Mo", "C", "C", "C", "C", "C", "C", "Mo", "Mo", "Mo", "Mo", "Mo", "Mo", "C", "C", "C", "C", "C", "C", "Mo", "Mo", "Mo", "Mo", "Mo", "Mo", "Mo", "Mo", "Mo", "Mo", "Mo", "Mo", "Mo", "Mo", "Mo", "Mo", "Mo", "Mo", "C", "C", "C", "C", "C", "C", "Mo", "Mo", "Mo", "Mo", "Mo", "Mo", "C", "C", "C", "C", "C", "C", "Mo", "Mo", "Mo", "Mo", "Mo", "Mo", "Mo", "Mo", "Mo", "Mo", "Mo", "Mo", "Mo", "Mo", "Mo", "Mo", "Mo", "Mo", "C", "C", "C", "C", "C", "C", "Mo", "Mo", "Mo", "Mo", "Mo", "Mo", "C", "C", "C", "C", "C", "C", "Mo", "Mo", "Mo", "Mo", "Mo", "Mo", "Mo", "Mo", "Mo", "Sr", "Sr", "Sr", "Sr", "Sr", "Sr", "Sr", "Sr", "Sr", "Sr", "Sr", "Sr", "Sr", "Sr", "Sr", "Sr", "Sr", "Sr", "Sr", "Sr", "Sr", "Sr", "Sr", "Sr", "Sr", "Sr", "Sr", "Sr", "Sr", "Sr", "Sr", "Sr", "Sr", "Sr", "Sr", "Sr", "Sr", "Sr", "Sr", "Sr"], "positions_angstrom": [[-7.443, 7.814, 5.5], [-14.463, 7.814, 5.5], [-0.423, 7.814, 5.5], [-4.638, 7.441, 6.064], [-11.657, 7.441, 6.064], [2.382, 7.441, 6.064], [-12.604, 12.465, 6.278], [-2.413, 5.487, 6.278], [-9.433, 5.487, 6.278], [-6.003, 9.079, 6.064], [-13.023, 9.079, 6.064], [-2.832, 2.102, 6.064], [-11.465, 5.328, 6.086], [2.575, 5.328, 6.086], [-4.445, 5.328, 6.086], [-9.642, 12.239, 6.608], [0.549, 5.262, 6.608], [-6.471, 5.262, 6.608], [-7.503, 10.36, 6.91], [-14.523, 10.36, 6.91], [-4.332, 3.382, 6.91], [-9.584, 10.195, 6.891], [0.608, 3.217, 6.891], [-6.412, 3.217, 6.891], [-14.968, 6.743, 7.039], [-0.928, 6.743, 7.039], [-7.948, 6.743, 7.039], [-4.608, 10.121, 7.264], [-11.628, 10.121, 7.264], [-1.436, 3.144, 7.264], [-9.464, 8.181, 7.472], [-16.483, 8.181, 7.472], [-2.444, 8.181, 7.472], [-6.464, 7.887, 8.03], [-13.484, 7.887, 8.03], [0.555, 7.887, 8.03], [-11.351, 6.031, 8.271], [2.688, 6.031, 8.271], [-4.332, 6.031, 8.271], [-11.624, 12.717, 8.809], [-1.433, 5.739, 8.809], [-8.453, 5.739, 8.809], [-9.413, 10.786, 9.06], [0.778, 3.809, 9.06], [-6.242, 3.809, 9.06], [-9.906, 7.17, 9.286], [-16.926, 7.17, 9.286], [-2.886, 7.17, 9.286], [-11.492, 10.659, 9.286], [-1.3, 3.682, 9.286], [-8.32, 3.682, 9.286], [-6.55, 10.526, 9.51], [-13.57, 10.526, 9.51], [-3.379, 3.549, 9.51], [-4.294, 8.636, 9.874], [-11.318, 8.633, 9.843], [-1.134, 1.656, 9.87], [-6.377, 8.499, 10.063], [-13.412, 8.489, 10.042], [-3.215, 1.524, 10.078], [-11.843, 4.964, 10.099], [2.196, 4.974, 10.076], [-4.83, 4.967, 10.081], [-8.471, 8.372, 10.283], [-15.496, 8.371, 10.304], [-1.46, 8.368, 10.324], [-13.277, 6.426, 10.534], [0.757, 6.428, 10.538], [-6.255, 6.432, 10.55], [-10.381, 6.161, 11.084], [-13.571, 13.14, 11.083], [-3.378, 6.149, 11.075], [-11.387, 11.267, 11.298], [-1.196, 4.274, 11.307], [-8.238, 4.296, 11.31], [-8.423, 10.971, 11.913], [1.769, 3.969, 11.865], [-5.271, 3.953, 11.861], [-6.263, 9.008, 12.08], [-13.238, 9.003, 12.052], [-3.07, 1.99, 12.123], [-9.917, 12.405, 12.347], [0.289, 5.423, 12.317], [-6.768, 5.413, 12.328], [-8.297, 8.943, 12.424], [-15.287, 8.927, 12.413], [-1.291, 8.904, 12.424], [-10.366, 8.811, 12.384], [-0.146, 1.807, 12.522], [-3.388, 8.775, 12.535], [-15.263, 6.878, 12.746], [-1.245, 6.848, 12.777], [-8.241, 6.914, 12.778], [-10.283, 6.9, 13.316], [3.783, 6.856, 13.384], [-3.265, 6.798, 13.317], [-4.922, 10.126, 13.2], [-11.91, 10.056, 13.313], [-1.697, 3.084, 13.253], [-12.321, 6.734, 13.112], [1.749, 6.655, 13.185], [-5.302, 6.659, 13.125], [-10.105, 4.774, 13.346], [-13.301, 11.69, 13.239], [-3.06, 4.651, 13.282], [-10.49, 11.321, 13.907], [-0.274, 4.351, 13.87], [-7.32, 4.32, 13.896], [-27.817, 23.31, 15.096], [-21.053, 19.731, 16.447], [-23.664, 22.517, 15.581], [-29.612, 19.986, 16.05], [-14.788, 16.09, 15.76], [-16.757, 20.113, 16.055], [-23.126, 16.167, 15.48], [-25.55, 19.303, 16.232], [-16.501, 12.73, 16.452], [-18.418, 16.358, 15.138], [-27.436, 20.011, 19.772], [-20.88, 16.48, 19.258], [-23.274, 19.961, 19.758], [-25.528, 23.506, 19.233], [-14.394, 13.066, 19.819], [-16.728, 16.495, 19.446], [-18.942, 20.011, 19.812], [-25.138, 16.4, 19.448], [-12.47, 16.503, 19.383], [-18.645, 13.008, 19.827], [-27.163, 17.445, 23.17], [-20.664, 13.956, 23.17], [-22.952, 17.445, 23.17], [-25.239, 20.933, 23.17], [-14.164, 10.467, 23.17], [-16.452, 13.956, 23.17], [-18.74, 17.445, 23.17], [-21.027, 20.933, 23.17], [-12.24, 13.956, 23.17], [-14.528, 17.445, 23.17], [-27.406, 22.096, 26.672], [-20.906, 18.608, 26.672], [-23.194, 22.096, 26.672], [-29.33, 18.608, 26.672], [-14.407, 15.119, 26.672], [-16.694, 18.608, 26.672], [-22.83, 15.119, 26.672], [-25.118, 18.608, 26.672], [-16.331, 11.63, 26.672], [-18.618, 15.119, 26.672]]}, "work_of_adhesion_is_capped": "The calculated work to part is larger than the metal's own work of cohesion, so the work of adhesion is the latter. The work to part is the interface's, and a margin of under about 0.1 J/m² doesn't settle which would break first.", "run_times": ["search of a film's placings with PET-MAD (148 atoms): 239 s on 16 vCPUs (AMD EPYC).", "r²SCAN+rVV10 relaxation of a slab, 5 runs (40 to 148 atoms): 79 to 695 s each on 16 vCPUs (AMD EPYC, Intel Xeon)."]}